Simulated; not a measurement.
{"formula": "Pd2ZrGa", "space_group": "Fm-3m", "property": "relaxed structure and ground state", "method": {"name": "r²SCAN", "program": "ABINIT 10.8.3", "in_general": "The crystal is relaxed with density functional theory in ABINIT, a plane-wave PAW code, using r²SCAN, a meta-GGA functional, with spin. DFT starts from a learned potential's guess (PET-MAD or PET-OMat) where that lies near the starting structure, and from the starting structure too where the guess goes far. A few collinear magnetic orders are tried wherever a moment survives, and the relaxation keeps the starting symmetry unless such an order lowers it. All this is at 0 K, for perfectly ordered crystals, without zero-point energy, spin–orbit coupling, a Hubbard U or long-range dispersion forces. ABINIT's PAW files are the JTH set, which was made with PBE."}, "structure": {"cell": {"a": 6.419}, "sites": [["Pd", "8c", 0.25, 0.25, 0.25], ["Zr", "4a", 0, 0, 0], ["Ga", "4b", 0.5, 0.5, 0.5]], "relaxed_in": "r²SCAN", "starting_structure": "a calculated one from the Materials Cloud three-dimensional crystals database, as copied in the data set Massive Atomic Diversity", "before_relaxation": {"space_group": "Fm-3m", "cell": {"a": 6.366}, "sites": [["Pd", "8c", 0.25, 0.25, 0.25], ["Zr", "4a", 0, 0, 0], ["Ga", "4b", 0.5, 0.5, 0.5]]}}, "values": {"volume_Å3_per_atom": 16.53, "density_g_per_cm3": 9.39, "formation_energy_eV_per_atom": -0.74, "band_gap_eV": 0.0, "magnetic_order": "none"}, "notes_on_the_results": {"notes": ["Relaxed Pd₂ZrGa: space group Fm-3m, 4 atoms in the primitive cell, 16.53 Å³ per atom, 9.39 g/cm³", "Neighbours: Pd has 4 Ga at 2.78 Å, 4 Zr at 2.78 Å and 6 Pd at 3.21 Å. Zr has 8 Pd at 2.78 Å and 6 Ga at 3.21 Å. Ga has 8 Pd at 2.78 Å and 6 Zr at 3.21 Å.", "Formation energy: −0.740 eV per atom, from fcc Pd (space group Fm-3m, ferromagnetic in r²SCAN, unlike the real metal; the moments lower it by about 10 meV per atom), ω-Zr (space group P6/mmm, lower in r²SCAN than its usual form) and α-Ga (space group Cmce).", "Magnetism: no moments. No lower state came from starting with parallel spins.", "Band gap (r²SCAN): none, so it is a metal. The density of states at the Fermi level, averaged over about 0.1 eV, is 0.65 per eV per atom."]}, "run_times": {"this_calculation": ["ABINIT, r²SCAN single point, 3 runs (4 atoms, light settings): from 59 s (7×7×7 k-mesh) to 79 s (7×7×7 k-mesh, spin-polarised) on 16 vCPUs, summing to 3.4 min.", "The learned potential PET-OMat, finite-difference Hessian to precondition DFT's relaxation, 2 runs (4 atoms): 9 s each on 4 vCPUs (Intel Xeon).", "ABINIT, r²SCAN relaxation, 2 runs (4 atoms, 2 steps): 1.9 min (7×7×7 k-mesh) and 3.4 min (12×12×12 k-mesh) on 16 vCPUs (AMD EPYC).", "ABINIT, r²SCAN single point with band energies (4 atoms, 9×9×9 k-mesh, bands at 72 k-points): 82 s on 16 vCPUs (Intel Xeon).", "Together these used 2.7 vCPU-hours."]}}